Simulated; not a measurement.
{"formula": "CdGaSbS", "space_group": "R3m", "property": "Raman spectrum", "method": {"name": "harmonic modes at Γ, from force constants by displacements in r²SCAN+rVV10, and Born charges and Raman tensors by perturbation theory in r²SCAN, with Placzek's formula for a powder's areas at 532 nm and 300 K, off resonance", "program": "The DFT code, with our own scripts for the modes, their symmetries and their areas", "known_error": "In our tests on 40 insulators, half of 110 measured Raman lines were met within 1.4%, and nine in ten within 7%."}, "notes": ["Strongest means of largest area. Widths aren't calculated, and a narrow line may stand taller.", "Only a few kinds of bond are examined in naming a mode's motion, so it may also stretch others.", "Stability away from Γ wasn't calculated.", "The values leave out spin–orbit coupling.", "The remaining notes are on the crystal's structure and ground state.", "Without spin–orbit coupling, a narrow gap in r²SCAN+rVV10 of a compound of Sb, Te, Hg or Tl can be too wide as well as too narrow.", "With spin–orbit coupling a gap in r²SCAN+rVV10 is usually too narrow, so it needn't be nearer the real one than the gap without."], "caution": "Some of these results are doubtful; see the notes after them.", "values": {"lines_allowed_by_symmetry": 6, "strongest_line_cm-1": null, "strongest_line_percent_of_area": null, "strongest_line_efficiency_1e-9_per_cm_per_sr": null, "total_efficiency_1e-9_per_cm_per_sr": null, "lines": [{"frequency_cm-1": 44, "symmetry": "E", "area_percent_of_strongest": null, "kinetic_energy_and_motion": "Cd 50%, Sb 27%, Ga 15%"}, {"frequency_cm-1": 150, "symmetry": "A1", "area_percent_of_strongest": null, "kinetic_energy_and_motion": "Cd 63%, Ga 22%"}, {"frequency_cm-1": 189, "symmetry": "A1", "area_percent_of_strongest": null, "kinetic_energy_and_motion": "Sb 57%, Ga 31%"}, {"frequency_cm-1": 216, "symmetry": "E", "area_percent_of_strongest": null, "kinetic_energy_and_motion": "S 81%, Cd 16%"}, {"frequency_cm-1": 235, "symmetry": "E", "area_percent_of_strongest": null, "kinetic_energy_and_motion": "Ga 63%, Sb 34%"}, {"frequency_cm-1": 307, "symmetry": "A1", "area_percent_of_strongest": null, "kinetic_energy_and_motion": "S 73%, Ga 26%; stretches Ga–S"}], "optical_modes_by_where_symmetry_allows_them": {"Raman and infrared": "3A1 + 3E"}, "mean_electronic_permittivity": 9.21}, "structure": {"cell": {"a": 4.239, "c": 20.65}, "sites": [["Cd", "3a", 0, 0, 0], ["Ga", "3a", 0, 0, 0.489], ["Sb", "3a", 0, 0, 0.8655], ["S", "3a", 0, 0, 0.3762]], "relaxed_in": "r²SCAN+rVV10", "starting_structure": "a calculated one, made by putting other elements into a structure from the Materials Project or the Crystallography Open Database and relaxing it with the learned potential PET-OMat"}, "ground_state": {"method": "r²SCAN+rVV10", "program": "dft", "energy_above_hull_meV_per_atom": 14, "magnetic_order": "none"}, "notes_on_the_results": {"notes": ["In r²SCAN+rVV10 the least direct gap is only 0.52 eV, under our limit of 0.7 eV, below which a response of third order depends strongly on the gap, and may not be converged. So the lines' areas are unsettled, and nothing that rests on them counts as a value.", "Its lines under 50 cm⁻¹ aren't counted among the strongest, in the shares or in the efficiencies. They lie close to the laser's own line, and their areas go nearly as the inverse square of an unsure frequency. As calculated, and in percent of the strongest line above 50 cm⁻¹, the area is 18 at 44 cm⁻¹.", "By the unsettled areas, the line of largest area above 50 cm⁻¹, at 235 cm⁻¹ and of symmetry E, has an efficiency of 3939 × 10⁻⁹ per cm and steradian, and 35% of the area of all the transverse lines above 50 cm⁻¹. Together, they have 11182 × 10⁻⁹ per cm and steradian.", "The line at 189 cm⁻¹ is 90% as strong as the strongest, so a small error could make them change places.", "With a least direct gap of only 0.52 eV in r²SCAN+rVV10, the Raman strengths are rough, and in our test a gap of 1.2 eV gave ZnO the wrong strongest line. They grow fast as a gap narrows, so any error in the gap shows in them, and a laser of 2.33 eV that is near the real gap, or above it, gives other strengths, by resonance.", "Polar modes are given at their transverse frequencies, with only the Raman area that is scattered within about 15 cm⁻¹ of those. Their longitudinal and oblique waves scatter at other frequencies, up to 344 cm⁻¹, and are left out of the lines, the total and the shares."]}, "run_times": {"this_property": ["r²SCAN+rVV10 finite-difference Γ-point phonons with their ground state (4 atoms, 392 k-points): 28 s on 16 vCPUs (AMD EPYC).", "r²SCAN DFPT permittivity and Born charges with their ground state (4 atoms, 392 k-points, further k-points of its own for the field's response): 37 s on 16 vCPUs (AMD EPYC).", "r²SCAN DFPT Raman tensors and χ⁽²⁾ with their ground state (4 atoms, 6×6×6 k-mesh, 10×10×10 k-mesh for the density and further k-points of its own for the field's response): 3.1 min on 16 vCPUs (AMD EPYC).", "Together these used 67 vCPU-minutes."]}}